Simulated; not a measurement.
{"formula": "C11H14Ag2I3NS2", "space_group": "P-1", "property": "band gap under pressure", "method": {"name": "r²SCAN+rVV10, from cells of slightly less and more volume with the shape and atoms relaxed, at 0 K", "program": "dft", "known_error": "In our tests of r²SCAN on nine mostly stiff crystals without moments, the gap's dE/d ln V was on average 1.0 eV from the measured one and its dE/dP 7 meV per GPa, though a soft crystal's error per GPa can be many times that."}, "notes": ["Its molecules, chains or layers are only weakly bound to one another, so the modulus, and any slope per GPa, is rough.", "The slopes leave out spin–orbit coupling, which can change them.", "The remaining notes are on the crystal's structure and ground state.", "r²SCAN+rVV10 puts Cu's and Ag's filled d levels too high, so such a compound's gap is typically 0.6 to 1.1 eV too narrow, and can close.", "With spin–orbit coupling a gap in r²SCAN+rVV10 is usually too narrow, so it needn't be nearer the real one than the gap without."], "caution": "Some of these results are doubtful; see the notes after them.", "structure": {"cell": {"a": 8.026, "b": 9.475, "c": 12.316, "alpha": 104.21, "beta": 99.93, "gamma": 91.82}, "sites": [["Ag", "2i", 0.0912, 0.4582, 0.0978], ["Ag", "2i", 0.2743, 0.5251, 0.918], ["C", "2i", 0.143, 0.1765, 0.477], ["C", "2i", 0.1564, 0.0562, 0.3876], ["C", "2i", 0.2095, 0.1793, 0.5894], ["C", "2i", 0.2381, 0.9357, 0.4075], ["C", "2i", 0.2534, 0.5877, 0.4557], ["C", "2i", 0.267, 0.0324, 0.0836], ["C", "2i", 0.2906, 0.0583, 0.6098], ["C", "2i", 0.3059, 0.9386, 0.52], ["C", "2i", 0.4091, 0.1525, 0.1136], ["C", "2i", 0.413, 0.6896, 0.4813], ["C", "2i", 0.4438, 0.8624, 0.6719], ["N", "2i", 0.3933, 0.8305, 0.5584], ["H", "2i", 0.0789, 0.2688, 0.4576], ["H", "2i", 0.101, 0.0566, 0.301], ["H", "2i", 0.1447, 0.6354, 0.416], ["H", "2i", 0.1489, 0.077, 0.1032], ["H", "2i", 0.1982, 0.2716, 0.6591], ["H", "2i", 0.246, 0.8424, 0.3375], ["H", "2i", 0.2252, 0.5638, 0.5333], ["H", "2i", 0.2449, 0.9815, -0.008], ["H", "2i", 0.269, 0.4859, 0.395], ["H", "2i", 0.2951, 0.9465, 0.1275], ["H", "2i", 0.3764, 0.2377, 0.0694], ["H", "2i", 0.4431, 0.7119, 0.4038], ["H", "2i", 0.4762, 0.3554, 0.4788], ["H", "2i", 0.4691, 0.8843, 0.906], ["S", "2i", 0.3851, 0.0289, 0.7397], ["S", "2i", 0.4491, 0.2558, 0.2625], ["I", "2i", 0.0661, 0.2502, 0.8775], ["I", "2i", 0.0922, 0.6867, 0.781], ["I", "2i", 0.4262, 0.5934, 0.1589]], "relaxed_in": "r²SCAN+rVV10", "starting_structure": "a measured one from the Crystallography Open Database"}, "values": {"gap_slope_with_pressure_meV_per_GPa": 56.4, "gap_slope_with_log_volume_eV": -0.72, "least_direct_gap_slope_with_log_volume_eV": -0.81, "hydrostatic_bulk_modulus_GPa": 12.7}, "ground_state": {"method": "r²SCAN+rVV10", "program": "dft", "energy_above_hull_meV_per_atom": 116, "band_gap_eV": 2.27, "band_gap_with_spin_orbit_eV": 2.11, "magnetic_order": "none"}, "notes_on_the_results": {"notes": ["With 2% less and more volume (steps of 0.02 in ln V), and the shape and atoms relaxed, the pressure changes by +0.28 and −0.23 GPa, which is a bulk modulus of 12.7 GPa. Each 1% of volume changes a by 0.27%, b by 0.47% and c by 0.33%, and the angles too.", "The r²SCAN+rVV10 gap changes by +13 meV when squeezed and by −15 meV when stretched, so dE/d ln V is −0.72 eV and dE/dP is 56.4 meV per GPa.", "The least direct gap changes by +15 meV when squeezed and by −17 meV when stretched, so its dE/d ln V is −0.81 eV and its dE/dP is 63.3 meV per GPa.", "A slope of under 1 eV in the volume is within the method's error, so even its sign is unsure.", "The remaining notes are on the crystal's structure and ground state.", "The ground state's band edges weren't searched for again with spin–orbit coupling, so its gap with that may be too wide."]}, "run_times": {"this_property": ["r²SCAN+rVV10 relaxation in a fixed cell, 9 runs (66 atoms, 48 k-points): from 22 s (1 step) to 3.7 min (9 steps) on 16 vCPUs, summing to 21 min.", "r²SCAN+rVV10 single point with band energies, 3 runs (66 atoms, 12 k-points, bands at 52 k-points): 23 to 44 s each on 16 vCPUs, summing to 94 s.", "Together these used 5.9 vCPU-hours."]}}